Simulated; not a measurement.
{"formula": "In5Se8", "space_group": "F-43m", "property": "magnetic moments under pressure", "method": {"name": "r²SCAN+rVV10, from cells of slightly less and more volume with the shape and atoms relaxed, at 0 K", "program": "dft", "known_error": "In our tests of r²SCAN on three strongly magnetic metals, the net moment's fall with pressure was within 12% of the measured one in two of them, but three times too small in YFe₂, and in 29 crystals whose d ln m/d ln V was 1 or more, another meta-GGA found no magnetic order in half, and typically differed by a factor of two in the rest."}, "caution": "The crystal's structure or ground state is in some doubt; see the notes after the results.", "values": {"log_moment_slope_with_log_volume": null, "hydrostatic_bulk_modulus_GPa": 45.8}, "structure": {"cell": {"a": 11.156}, "sites": [["In", "4a", 0, 0, 0], ["In", "16e", 0.3845, 0.3845, 0.3845], ["Se", "16e", 0.1346, 0.1346, 0.1346], ["Se", "16e", 0.6261, 0.6261, 0.6261]], "relaxed_in": "r²SCAN+rVV10", "starting_structure": "a calculated one from the Alexandria database"}, "ground_state": {"method": "r²SCAN+rVV10", "program": "dft", "energy_above_hull_meV_per_atom": 62, "magnetic_order": "ferromagnetic", "kind_of_order_is_decided_in_this_method": false}, "notes_on_the_results": {"notes": ["With 2% less and more volume (steps of 0.02 in ln V), and the shape and atoms relaxed, in the same magnetic order, the pressure changes by +0.96 and −0.87 GPa, which is a bulk modulus of 45.8 GPa.", "The moments are too weak for a slope, at 0.045 μB per atom. From the squeezed cell to the stretched one, the integral of the spin density's size is 0.000, 0.045 and 0.065 μB per atom.", "The remaining notes are on the crystal's structure and ground state.", "The magnetic order is undecided, since no order with opposed spins was tried. DFT often gives a metal weak moments that the real one lacks, so this one's may not be real."]}, "run_times": {"this_property": ["r²SCAN+rVV10 relaxation in a fixed cell, 4 runs (13 atoms, 7×7×7 k-mesh, spin-polarised): from 35 s (3 steps) to 87 s (5 steps) on 16 vCPUs (AMD EPYC), summing to 4.0 min."]}}